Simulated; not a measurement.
{"formula": "Sr2Fe2OS2F2", "space_group": "I4/mmm", "property": "effective masses", "method": {"name": "r²SCAN without spin–orbit coupling or phonons, as the bare bands' conductivity masses, averaged over each edge's carriers at 300 K", "program": "The DFT code and BoltzTraP2 26.3.1", "known_error": "We have no test on magnets or on bands as narrow as its electrons' and holes', whose masses depend strongly on the functional, and whose real carriers often hop as small polarons."}, "notes": ["A carrier's mass is the harmonic mean over directions.", "The distance to the next band is the least at one k-point, among the states within 0.1 eV of the edge.", "The moments are held in their order, which a real crystal may have lost at 300 K. Another order, even of nearly the same energy, can halve or double a heavy mass.", "Values are capped at 50 mₑ. A heavier mass is only rough, and the interpolation's noise can make it far too light.", "The magnetic cell is 4 times as large as the crystal's primitive cell. That folds the bands, so the next band can be the same one, brought from another wavevector.", "The remaining notes are on the crystal's structure and ground state.", "r²SCAN can choose the wrong magnetic order, or give one to a crystal that really has none."], "caution": "Some of these results are doubtful; see the notes after them.", "structure": {"cell": {"a": 4.013, "c": 18.081}, "sites": [["Sr", "4e", 0, 0, 0.1708], ["Fe", "4c", 0, 0.5, 0], ["O", "2a", 0, 0, 0], ["S", "4e", 0, 0, 0.4071], ["F", "4d", 0, 0.5, 0.25]], "relaxed_in": "r²SCAN", "starting_structure": "a measured one from the Crystallography Open Database"}, "values": {"electron_mass_mₑ": 32, "electron_masses_by_direction_mₑ": {"in the ab plane": 22, "along c": "over 50"}, "electron_density_of_states_mass_mₑ": 11, "effective_density_of_conduction_states_at_300_K_per_cm3": 8.9e+20, "distance_to_the_next_conduction_band_of_its_spin_eV": 0.58, "hole_mass_mₑ": 5.2, "hole_masses_by_direction_mₑ": {"in the ab plane": 3.5, "along c": "over 50"}, "hole_density_of_states_mass_mₑ": 6.4, "effective_density_of_valence_states_at_300_K_per_cm3": 4e+20, "distance_to_the_next_valence_band_of_its_spin_eV": 0.17}, "ground_state": {"method": "r²SCAN", "program": "dft", "energy_above_hull_meV_per_atom": 23, "magnetic_order": "antiferromagnetic"}, "notes_on_the_results": {"notes": ["Electrons: 22.0 mₑ in the ab plane and 560 along c, with a harmonic mean of 32.3. Their density-of-states mass, with all bands and valleys, is 10.8 mₑ. At the edge's own wavevector, the next band of its spin lies 0.62 eV higher. Among the states within 0.1 eV of the edge, that vertical distance falls to about 0.58 eV.", "Holes: 3.45 mₑ in the ab plane and 11000 along c, with a harmonic mean of 5.18. Their density-of-states mass, with all bands and valleys, is 6.36 mₑ. At the edge's own wavevector, the next band of its spin lies 0.23 eV lower. Among the states within 0.1 eV of the edge, that vertical distance falls to about 0.17 eV.", "The gap of these bands, 0.61 eV, is well under HSE06's, 3.03, but HSE06 can overstate the gaps of such compounds, so either may be the nearer.", "The remaining notes are on the crystal's structure and ground state.", "Without a U, the gap in r²SCAN of a compound with moments on an open d shell can be several times too narrow."]}, "run_times": {"this_property": ["r²SCAN single point with band energies, 4 runs (36 atoms, 75 k-points, spin-polarised): from 45 s (bands at 33 k-points) to 2.5 min (bands at 320 k-points) on 16 vCPUs (AMD EPYC), summing to 7.5 min.", "BoltzTraP2, band interpolation and Boltzmann transport (36 atoms, 10 bands, 227 irreducible k-points): 3 s on 4 vCPUs (AMD EPYC).", "Together these used 2.0 vCPU-hours."]}}